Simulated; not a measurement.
{"formula": "NpRu2Si2", "space_group": "I4/mmm", "property": "electric field gradients and quadrupole couplings", "method": {"name": "r²SCAN", "program": "dft", "known_error": "In our tests on 74 crystals, none a known magnet or with a U, 83 quadrupole couplings lay typically 10% from the measured ones, but small ones can be far off, and in four salts with nearly degenerate d orbitals Fe's Mössbauer splittings were mostly 1.6 to 3 times too large."}, "notes": ["The gradients are for atoms at rest. Vzz is the tensor's principal value of largest size. A coupling is the size of eQVzz/h, for the isotope's tabulated quadrupole moment Q (Stone, IAEA, INDC(NDS)-0833, 2021).", "Spin–orbit coupling is left out, which can move the gradients at and beside Np. In our tests it moved some heavy elements' by next to nothing, and Bi's in Bi₂Se₃ by over half.", "The gradients are those of the magnetic state, whose order, uneven filling of the orbitals or slight distortion can give a site a gradient or an asymmetry that the structure's symmetry forbids. Where it makes a site's atoms differ, the largest is given. An NQR line leaves out the hyperfine field of that order, which would split it.", "The remaining notes are on the crystal's structure and ground state.", "A partly filled 5f shell has several states in r²SCAN, and a calculation can end in one that is up to 0.1 eV per atom above the lowest, with another gap and another ranking of the magnetic orders. In our tests, r²SCAN's volumes for metals with moments on uranium, plutonium or americium ran from 6% too small to 15% too large.", "The ground state's moments on neptunium are the spins alone, without the orbital moments that spin–orbit coupling brings. The real moments on neptunium, and their order, may be quite different, and in many such metals they vanish.", "DFT can miss strong correlation in the 5f bands of neptunium, so the real states at the Fermi level may be quite different.", "r²SCAN can give a metal moments that are too large, or that the real one lacks, and can choose the wrong order."], "caution": "Some of these results are doubtful; see the notes after them.", "structure": {"cell": {"a": 4.18, "c": 9.624}, "sites": [["Np", "2a", 0, 0, 0], ["Ru", "4d", 0, 0.5, 0.25], ["Si", "4e", 0, 0, 0.3673]], "relaxed_in": "r²SCAN", "starting_structure": "a measured one from the Crystallography Open Database"}, "values": {"sites": {"Np": {"Vzz_1e21_V_per_m2": null}, "Ru": {"Vzz_1e21_V_per_m2": 4.03, "asymmetry": 0.03, "Vzz_axis": "along c", "isotope": "101Ru", "quadrupole_coupling_size_MHz": 44.8, "highest_NQR_line_MHz": 13.5}, "Si": {"Vzz_1e21_V_per_m2": 2.2, "asymmetry": 0.02}}}, "ground_state": {"method": "r²SCAN", "program": "dft", "energy_above_hull_meV_per_atom": 0, "magnetic_order": "antiferromagnetic"}, "notes_on_the_results": {"notes": ["In 10²¹ V/m², Vzz comes out as −39.7 (asymmetry 0.14) at Np. That isn't given as a value, since the f shell may be partly filled, and this calculation can't be relied on for which of its orbitals are filled.", "By Löwdin's projections, Ru's d orbitals hold 7.49 electrons, and dxy + dx²−y² − (dxz + dyz)/2 − dz² is −0.15, with z along the axis of Vzz. These counts move charge from anions to cations, so they compare only between sites with like neighbours, and to about 0.03 electron. A positive imbalance makes Vzz more positive, but uneven p orbitals, which aren't counted, often outweigh it.", "At Si, a coarser mesh of k-points may change the gradient by up to a quarter, or by 0.04 × 10²¹ V/m² where it is small."]}, "run_times": {"this_property": ["r²SCAN single point with electric field gradients, 2 runs (10 atoms, spin-polarised): 2.1 min (2,400 k-points) and 2.3 min (11×11×11 k-mesh) on 16 vCPUs.", "r²SCAN single point (10 atoms, 576 k-points, spin-polarised): 53 s on 16 vCPUs (AMD EPYC).", "Together these used 83 vCPU-minutes."]}}